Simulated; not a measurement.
{"material": "amorphous La₆₈Zr₃₂ oxide", "family": "amorphous high-κ oxides", "design": {"base": "La", "second": "Zr", "second_percent": 32, "third": null, "third_percent": 0, "fourth": null, "fourth_percent": 0, "nitrogen": 0}, "nominal_atomic_percent": {"La": 25.56, "O": 62.41, "Zr": 12.03}, "method": "One cell of this glass, which learned potentials quenched from the melt and DFT then relaxed. One cell's values scatter about the glass's. Springs kept the hot anions from pairing. So fast a quench leaves more disorder than a real glass has, and the composition may really crystallise or unmix. VASP then calculated the cells in r²SCAN+rVV10 at one k-point, without spin. A cell counts as relaxed if no force is over 0.15 eV/Å. A learned potential proposes how the ions follow a strain or a field, and directions in which it slides are pinned. That can leave one cell's modulus a fifth too high. The moduli are Voigt's averages, an upper bound. Neighbours are counted within 1.32 times the cation's usual distance to its three nearest anions, and their means are over the cations. The mean bond length averages each kind of bond's median. The formation energy is from the elements' crystals and molecules, whose runs had their own cutoff and k-meshes, with no correction. The electrons' responses are plain r²SCAN's. The spectrum is of independent electrons on a finer mesh, with the empty bands raised by HSE06's shift. Tauc's line is fitted where α is 30,000 to 200,000 per cm, and no gap is given where it ends well below the cells' lowest transitions. The index is at 633 nm, from ε∞ in a finite field, with that spectrum's dispersion.", "check_against_measurements": {"summary": "Against measurements on dense films and bulk glasses of oxides and oxynitrides, this method's mean error, and its root-mean-square error in a change, were: density 1% low and 5% (45 cases); Young's modulus 18% low and 21% (29 cases); index 1% high and 3% (34 cases); dielectric constant κ 3% low and 37% (76 cases); Tauc gap 13% low and 23% (31 cases, and 1 with no value). Over amorphous materials of all sorts, they were 1% high and 2% for 50 bond lengths, and 1% high and 13% for 53 coordination numbers. No formation energy or thermal conductivity was compared.", "properties": {"density": {"bar": "met", "least_change_taken_as_resolved": "12%"}, "Young's modulus": {"bar": "missed, with an error in a change of 21% (23% among films), against a bar of 11% and 64% for predicting no change", "least_change_taken_as_resolved": "26%"}, "refractive index": {"bar": "missed, with an error in a change of 4.1% among films, against a bar of 3.5% and 19% for predicting no change", "least_change_taken_as_resolved": "7%"}, "dielectric constant κ": {"bar": "missed, with an error in a change of 37% (45% among films), against a bar of 15% and 90% for predicting no change", "least_change_taken_as_resolved": "57%"}, "Tauc gap": {"bar": "missed, with an error in a change of 23%, against a bar of 9% and 39% for predicting no change", "least_change_taken_as_resolved": "26%"}, "mean bond length": {"bar": "missed, with an error in a change of 2.7% among films, against a bar of 2% and 22% for predicting no change", "least_change_taken_as_resolved": "4%"}, "mean coordination number": {"bar": "missed, with an error in a change of 13% (15% among films), against a bar of 10% and 69% for predicting no change", "least_change_taken_as_resolved": "17%"}}}, "known_limit": "In the comparison with measurements, five of nine films with much La or Zr had a calculated κ of 1.6 to 1.8 times the measured one, though two of LaLuO₃ had a third too little. So a rise in κ that comes from adding either may not be real.", "atoms_in_the_cell": {"La": 26, "O": 63, "Zr": 12}, "density_g_per_cm3": 5.935, "youngs_modulus_gpa": 97.246, "mean_coordination": 6.395, "mean_bond_length_angstrom": 2.359, "formation_energy_ev_per_atom": -3.7, "static_dielectric_constant": 23.834, "refractive_index": 2.089, "tauc_gap_ev": 5.134, "bulk_modulus_gpa": 100.664, "shear_modulus_gpa": 36.313, "electronic_dielectric_constant": 4.224, "hse06_gap_between_levels_at_gamma_ev": 4.943, "failures": [], "structure_from_the_learned_potential": {"cubic_cell_side_angstrom": 11.712, "positions_angstrom": {"La": [[8.111, 11.64, 0.442], [3.896, 0.259, 10.802], [2.414, 7.445, 0.02], [1.595, 1.677, 8.442], [3.559, 9.067, 8.661], [0.798, 4.389, 2.842], [2.896, 0.791, 2.537], [8.608, 8.48, 10.273], [6.668, 11.666, 3.899], [5.988, 3.532, 2.464], [8.705, 5.868, 8.012], [2.71, 9.524, 4.51], [11.458, 3.808, 6.374], [1.997, 6.183, 5.608], [11.382, 10.394, 2.206], [10.68, 0.259, 5.43], [7.516, 2.938, 6.161], [8.02, 8.455, 2.58], [7.087, 11.167, 8.728], [3.665, 5.463, 8.73], [0.069, 10.459, 10.259], [6.559, 2.786, 10.474], [9.281, 5.913, 4.308], [0.297, 5.725, 9.573], [11.602, 1.908, 0.476], [9.186, 4.726, 0.071]], "O": [[9.281, 4.484, 6.264], [8.947, 2.283, 11.11], [10.081, 0.65, 1.89], [1.064, 11.174, 3.885], [4.328, 11.262, 1.311], [6.729, 10.244, 1.969], [11.462, 5.52, 4.604], [6.665, 9.634, 10.99], [9.098, 6.348, 1.813], [4.293, 5.288, 1.19], [3.7, 9.586, 11.018], [2.868, 2.321, 10.233], [3.999, 2.659, 3.488], [1.09, 0.021, 0.826], [7.456, 1.544, 2.272], [10.19, 6.725, 10.897], [9.243, 11.452, 9.886], [4.521, 7.237, 7.421], [4.239, 11.363, 4.346], [6.336, 0.611, 10.686], [11.552, 1.271, 10.011], [7.012, 7.735, 5.019], [8.401, 10.094, 4.222], [7.739, 8.905, 8.092], [11.299, 6.256, 7.464], [7.527, 6.242, 10.264], [4.767, 11.477, 8.485], [1.074, 8.355, 5.941], [8.61, 1.217, 4.855], [6.972, 4.382, 0.526], [7.829, 1.885, 8.356], [1.547, 4.228, 8.0], [2.447, 5.983, 3.288], [1.935, 11.152, 9.251], [5.618, 5.516, 3.889], [10.866, 8.75, 8.938], [9.376, 9.368, 0.667], [4.074, 4.837, 6.224], [1.803, 3.764, 5.034], [2.989, 1.469, 6.528], [10.573, 8.275, 2.943], [2.284, 5.155, 10.757], [1.924, 2.865, 1.316], [10.002, 10.004, 6.475], [4.961, 4.439, 10.328], [10.025, 4.001, 9.224], [6.779, 5.249, 6.928], [0.489, 6.044, 1.067], [3.351, 10.121, 6.567], [1.971, 7.455, 9.299], [9.332, 7.469, 6.218], [10.908, 1.61, 7.353], [4.808, 2.41, 0.545], [10.376, 3.538, 1.804], [3.652, 8.435, 1.983], [0.469, 8.857, 0.411], [6.537, 10.827, 6.289], [4.519, 7.103, 10.462], [10.994, 2.377, 4.314], [5.5, 1.876, 5.724], [8.11, 3.823, 3.783], [6.027, 7.467, 1.352], [3.974, 7.479, 4.753]], "Zr": [[10.806, 7.428, 1.097], [4.52, 0.018, 6.446], [11.081, 8.274, 7.013], [3.321, 3.678, 0.01], [9.306, 2.295, 3.111], [9.717, 1.85, 9.232], [5.175, 9.437, 0.758], [4.271, 6.647, 2.832], [5.542, 6.465, 5.831], [5.858, 6.084, 11.458], [8.066, 9.196, 6.065], [3.652, 3.041, 5.4]]}}, "structure_relaxed_by_dft": {"cubic_cell_side_angstrom": 11.693, "positions_angstrom": {"La": [[8.098, 11.602, 0.451], [3.876, 0.251, 10.786], [2.419, 7.41, 0.035], [1.596, 1.691, 8.427], [3.546, 9.054, 8.628], [0.804, 4.352, 2.874], [2.894, 0.8, 2.515], [8.608, 8.462, 10.282], [6.665, 11.641, 3.889], [5.961, 3.498, 2.473], [8.644, 5.907, 7.987], [2.747, 9.53, 4.487], [11.443, 3.839, 6.385], [1.974, 6.219, 5.616], [11.385, 10.369, 2.197], [10.728, 0.283, 5.412], [7.539, 2.914, 6.148], [8.0, 8.432, 2.572], [7.076, 11.128, 8.739], [3.641, 5.451, 8.716], [0.079, 10.426, 10.232], [6.532, 2.754, 10.464], [9.248, 5.888, 4.306], [0.279, 5.788, 9.518], [11.597, 1.89, 0.461], [9.155, 4.713, 0.058]], "O": [[9.249, 4.505, 6.274], [8.921, 2.276, 11.085], [10.08, 0.634, 1.892], [1.09, 11.186, 3.86], [4.32, 11.223, 1.311], [6.7, 10.209, 1.972], [11.416, 5.523, 4.57], [6.661, 9.608, 10.97], [9.083, 6.342, 1.805], [4.247, 5.286, 1.18], [3.68, 9.574, 10.994], [2.822, 2.314, 10.233], [3.94, 2.687, 3.465], [1.11, 11.693, 0.792], [7.443, 1.542, 2.259], [10.177, 6.71, 10.899], [9.225, 11.403, 9.88], [4.477, 7.227, 7.395], [4.266, 11.365, 4.334], [6.313, 0.589, 10.702], [11.52, 1.258, 9.979], [7.02, 7.694, 5.039], [8.378, 10.051, 4.211], [7.738, 8.859, 8.086], [11.395, 6.265, 7.355], [7.514, 6.218, 10.264], [4.763, 11.515, 8.476], [1.105, 8.399, 5.909], [8.631, 1.197, 4.829], [6.944, 4.361, 0.536], [7.805, 1.878, 8.357], [1.55, 4.206, 8.015], [2.43, 5.988, 3.311], [1.901, 11.108, 9.185], [5.581, 5.469, 3.903], [10.859, 8.668, 8.92], [9.364, 9.353, 0.69], [4.048, 4.846, 6.235], [1.783, 3.765, 5.052], [3.006, 1.491, 6.53], [10.592, 8.269, 2.945], [2.233, 5.142, 10.735], [1.895, 2.86, 1.313], [9.997, 10.021, 6.466], [4.938, 4.418, 10.313], [10.018, 3.997, 9.206], [6.744, 5.218, 6.967], [0.507, 6.014, 1.088], [3.38, 10.129, 6.549], [1.984, 7.438, 9.238], [9.343, 7.472, 6.205], [10.885, 1.64, 7.336], [4.75, 2.382, 0.568], [10.364, 3.523, 1.783], [3.631, 8.415, 1.978], [0.468, 8.815, 0.398], [6.542, 10.822, 6.295], [4.513, 7.103, 10.453], [10.989, 2.395, 4.289], [5.509, 1.913, 5.666], [8.089, 3.797, 3.793], [6.009, 7.437, 1.357], [3.998, 7.492, 4.734]], "Zr": [[10.808, 7.387, 1.123], [4.535, 0.048, 6.441], [11.089, 8.289, 6.974], [3.286, 3.675, 0.015], [9.293, 2.285, 3.093], [9.699, 1.871, 9.211], [5.154, 9.41, 0.757], [4.255, 6.625, 2.839], [5.522, 6.441, 5.832], [5.844, 6.058, 11.442], [8.061, 9.189, 6.061], [3.637, 3.061, 5.391]]}}, "run_times": ["melt and quench on the learned potential PET-MAD-S 1.6 (with VASP's single points, to correct its pressure), 6 runs (96 to 101 atoms): 7,356 to 13,930 s each on 4 vCPUs (AMD EPYC).", "r²SCAN+rVV10 relaxation in VASP, 6 runs (96 to 101 atoms): 693 to 10,953 s each on 16 vCPUs (AMD EPYC, Intel Xeon).", "r²SCAN response to a field in VASP, 4 runs (96 to 101 atoms): 2,155 to 4,112 s each on 16 vCPUs (AMD EPYC, Intel Xeon).", "r²SCAN+rVV10 force constants in VASP, 4 runs (96 to 101 atoms): 1,029 to 2,439 s each on 16 vCPUs (AMD EPYC).", "r²SCAN+rVV10 elastic constants in VASP, 6 runs (96 to 101 atoms): 1,828 to 4,863 s each on 16 vCPUs (AMD EPYC, Intel Xeon).", "HSE06 levels in VASP, 4 runs (96 to 101 atoms): 378 to 626 s each on 16 vCPUs (AMD EPYC, Intel Xeon).", "r²SCAN optical spectrum in VASP, 4 runs (96 to 101 atoms): 1,249 to 2,004 s each on 16 vCPUs (AMD EPYC, Intel Xeon).", "r²SCAN response to a field in VASP (again, by damped steps, as the Born charges had missed their sum rule) (101 atoms): 2,587 s on 16 vCPUs (Intel Xeon)."]}